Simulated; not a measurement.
{"formula": "GaBr2", "space_group": "R3c", "property": "orbital make-up of the electronic states", "method": {"name": "r²SCAN+rVV10, with Löwdin's projections of the states", "program": "our DFT code", "known_error": "In our tests on 61 crystals, our DFT code and VASP agreed within 0.05 eV on a centre and 1 point on a share nine times in ten, but another choice of orbitals often changes a share by 10 to 60% of itself, and typically moves a centre by 0.1 eV, or by 0.3 for an early metal's d and 0.7 for a metal's p."}, "notes": ["Our DFT code projects the states on free atoms' orbitals, made orthogonal by Löwdin's method, and our own script averages over energy, so counts and shares are approximate.", "A shell's centre is the mean energy of the middle 80% of its filled states, over all its element's atoms, and its marks are the means around their 10% and 90% points. Its count includes its share of the bonds, so a formally empty shell has one too.", "Energies are from the valence-band top, and states are counted down to −17 eV. A shell may have gaps between its marks, so its centre is a mean and needn't be a level. Weight in a distant band can pull a mark far out, and the centre too.", "The shares of the highest filled and the lowest empty state are means over any states that are degenerate with them. Those within 0.3 eV can differ, since a flatter band nearby can outweigh that state.", "The rest of the states lies in shells that aren't named, such as most elements' outer s, or in no orbital, as between the atoms.", "These states are calculated without spin–orbit coupling, which would split Br 4p.", "The remaining notes are on the crystal's structure and ground state.", "A real form can lie above another if it is made at high pressure or temperature. DFT can also misrank two forms, as r²SCAN puts rutile above anatase, and hcp Co above bcc.", "The gap of a halide in r²SCAN+rVV10 is typically 25 to 35% too narrow, by our tests."], "caution": "The crystal's structure or ground state is in some doubt; see the notes after the results.", "structure": {"cell": {"a": 21.228, "c": 8.532}, "sites": [["Ga", "18b", 0.0171, 0.1998, 0], ["Ga", "18b", 0.0088, 0.2162, 0.4617], ["Br", "18b", 0.0452, 0.4926, 0.815], ["Br", "18b", 0.0493, 0.119, 0.8895], ["Br", "18b", 0.0691, 0.3943, 0.4784], ["Br", "18b", 0.202, 0.4521, 0.8298]], "relaxed_in": "r²SCAN+rVV10", "starting_structure": "a calculated one from the Materials Project"}, "values": {"filled_shells": {"Ga 4s": {"electrons_per_atom": 1.5, "centre_eV": -3.88, "lower_mark_eV": -9.5, "upper_mark_eV": -0.3}, "Ga 4p": {"electrons_per_atom": 1.2, "centre_eV": null, "lower_mark_eV": null, "upper_mark_eV": -1.7}, "Br 4p": {"electrons_per_atom": 5.3, "centre_eV": -1.95, "lower_mark_eV": -4.2, "upper_mark_eV": -0.8}}, "shares_within_0.3_eV_of_the_valence_band_top_percent": {"Br 4p": 61, "Ga 4s": 36, "Ga 4p": 2, "the rest": 1}, "shares_within_0.3_eV_of_the_conduction_band_bottom_percent": {"Ga 4s": 31, "Ga 4p": 31, "Br 4p": 29, "the rest": 9}, "shares_of_the_highest_filled_state_percent": {"Br 4p": 60, "Ga 4s": 37, "Ga 4p": 2, "the rest": 1}, "shares_of_the_lowest_empty_state_percent": {"Ga 4p": 41, "Ga 4s": 26, "Br 4p": 23, "the rest": 10}}, "ground_state": {"method": "r²SCAN+rVV10", "program": "our DFT code", "energy_above_hull_meV_per_atom": 24, "magnetic_order": "none"}, "notes_on_the_results": {"notes": ["Part of Ga 4p lies far down, among the s bands, which pull its lower mark down to −14.6 eV, and can pull its centre too, which comes out at −5.66 eV, so neither is given as a value.", "The remaining notes are on the crystal's structure and ground state.", "The crystal's strongest bonds, judged by their lengths, formed chains before its relaxation, and now form a three-dimensional network.", "The crystal lies 24 meV per atom above another structure of this formula, one from Alexandria in space group C2/m."]}, "run_times": {"this_property": ["Our DFT code, r²SCAN+rVV10 single point with density of states (36 atoms, 4×4×4 k-mesh, 7×7×7 k-mesh for the density of states): 5.0 min on 16 vCPUs (Intel Xeon)."]}}